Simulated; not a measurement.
{"formula": "C14H10N6S4Zn", "space_group": "P2_12_12", "property": "point defect", "of": {"defect": "Si on N's site", "site": ["N", "4c", 0.1705, 0.2893, 0.9375]}, "method": {"name": "r²SCAN+rVV10 supercell at one k-point, searched from several starting structures in PBEsol, relaxed in VASP, given its energies by single points in our DFT code, corrected for its size, and set against HSE06's band edges", "program": "VASP 6.6.1 for the supercells' structures, with our DFT code for their energies, our DFT code for the band edges and the permittivity, and pydefect 0.10.1 for the correction", "known_error": "Twenty-four acceptors' levels were 0.26 eV from measured ones on average, and mostly too deep; formation energies were 0.5 eV off for Schottky and Frenkel pairs, nearly all in halides, and a like calculation of neutral oxygen vacancies was 0.8 eV off. All those tests but the oxygen vacancies' had VASP's energies for the supercells, and not our DFT code's. The cells weren't relaxed again in our DFT code, which would usually change the energies only slightly."}, "notes": ["Charges from +1 to −1 were calculated, in a supercell of 140 atoms whose images lie 10.8 Å apart. There, at one mean-value k-point, away from Γ, VASP relaxed 13 defect structures with PBEsol, and then, with r²SCAN+rVV10, the best at each charge that the defect held. A relaxation stops, often at its first step in the second functional, once it is predicted to gain under 4 meV more in the first or 8 meV in the second, and that gain is counted. One that runs out of steps may have up to 50 meV left. The size correction (after Kumagai and Oba) uses a static permittivity of 5.1 to 5.4 by axis. Of three sites it is on the one that is lowest at a charge of −1, by 1.49 and 1.60 eV in PBEsol. Its other charges were started only there, and on another site its levels may differ."], "caution": "Some of these results are doubtful; see the notes after them.", "values": {"host_band_gap_eV": 2.63, "stable_charges": [1], "further_charges_may_be_stable": true, "transition_levels": [], "formation_energy_with_fermi_level_at_valence_band_top_eV": {"+1": 3.06}, "formation_energy_with_fermi_level_in_mid_gap_eV": 4.38, "growth_for_these_energies": {"chemical_potentials_from_elements_at_0_K_eV": {"Si": -3.2, "N": -0.09}, "in_equilibrium_with": ["the phases into which the crystal would decompose, in its place", "elemental C", "solid C₃H₆N₆", "solid (NH₄)₂S₅ from the Materials Project", "solid (NH₄)₂S from OQMD", "solid (NH₄)₂Si(NH₃)S₃·2NH₃ from the Materials Project"]}}, "structure": {"cell": {"a": 12.85, "b": 12.652, "c": 5.391}, "sites": [["Zn", "2a", 0, 0, 0.1842], ["C", "4c", 0.0343, 0.3807, 0.132], ["C", "4c", 0.0365, 0.4551, 0.9413], ["C", "4c", 0.0817, 0.8233, 0.8363], ["C", "4c", 0.1022, 0.2967, 0.1247], ["C", "4c", 0.109, 0.4448, 0.7505], ["C", "4c", 0.17, 0.0547, 0.5684], ["C", "4c", 0.1766, 0.3604, 0.7536], ["N", "4c", 0.047, 0.8834, 0.9802], ["N", "4c", 0.1107, 0.0511, 0.4029], ["N", "4c", 0.1705, 0.2893, 0.9375], ["H", "4c", 0.0225, 0.6151, 0.2801], ["H", "4c", 0.1033, 0.2334, 0.2596], ["H", "4c", 0.1153, 0.5029, 0.6039], ["H", "4c", 0.217, 0.2228, 0.9279], ["H", "4c", 0.2362, 0.3465, 0.6144], ["S", "4c", 0.1294, 0.7381, 0.6433], ["S", "4c", 0.2468, 0.5581, 0.206]], "relaxed_in": "r²SCAN+rVV10", "starting_structure": "a measured one from the Crystallography Open Database"}, "ground_state": {"method": "r²SCAN+rVV10", "program": "our DFT code", "energy_above_hull_meV_per_atom": 227, "magnetic_order": "none"}, "notes_on_the_results": {"notes": ["Aligned by the mean electrostatic potential, HSE06's valence-band top lies 0.40 eV below r²SCAN+rVV10's, and its conduction-band bottom 0.36 eV above r²SCAN+rVV10's, whose gap is 1.86 eV with the supercell's settings. Unless it is said below, a deep level stays put while those edges move, so its depth changes by that edge's shift.", "The formation energies and levels are from single points in our DFT code with r²SCAN+rVV10, at the same k-point, on the structures that VASP relaxed: the perfect cell's and the defect's at charges of +1, 0 and −1. The elements' energies are our DFT code's too, as the chemical potentials are. The structures, the spins, the orbitals that decide which states count and the trapped electron's binding are VASP's. So are r²SCAN's own gap and band edges above.", "At a charge of −1, it has 1 H at 1.46 Å and 1 C at 1.78 Å, where N had 1 H at 1.03 Å and 1 C at 1.34 Å, and lies 0.9 Å off the site, and 2 H atoms have moved 1.3 to 1.4 Å away from the defect's site. At a charge of +1, it has 1 N at 1.79 Å and 2 C at 1.83 Å, where N had 1 H at 1.03 Å and 2 C at 1.34 Å (of which 1 H is now 2.41 Å away), and lies 1.0 Å off the site, and one H atom has moved 2.4 Å off its site.", "By these energies the crystal can't form from H₂ and N₂ at 1000 K and 1 bar (−0.71 eV for H and −1.03 eV for N), so, of the growths that its competing phases allow, the one that needs the least of those gases is taken, whether or not it is the best. These energies put the crystal 227 meV per atom above its competing phases of other formulas, so it is taken as level with them, which narrows the chemical potentials' range or fixes them.", "These further numbers aren't settled. A state at a charge of 0 isn't counted, since a carrier might trap itself more deeply. If it is counted, then by r²SCAN+rVV10's own states, at +1, 0 and −1, the metastable (+1/0) lies 0.17 eV below the conduction-band bottom. At a charge of 0 the search for a trapped electron found one that is bound by 0.98 eV, but only 14% of it lies on its leading atom. The distortion that traps the electron costs 0.40 eV, so that its light would peak at 1.26 eV.", "At a charge of −1, but for the move of the conduction-band bottom to HSE06's, electrons are bound hardly more deeply than in the perfect crystal, if at all, and may lie on the host. So that charge isn't counted. Whether a charge more negative than +1 is stable isn't known, since that turns on an energy that this method can't give.", "These numbers aren't settled, and are only for information. With the Fermi level at the valence-band top, the formation energy came out at 7.41 eV at a charge of −1. Counted from the valence-band top, the runs put the level (+1/−1) at 2.17 eV.", "No growth is in equilibrium with so unstable a crystal. Its own atoms' chemical potentials are on average 0.23 eV higher than those that are used, and one element's may be many times that, which would shift the formation energies, but not the levels. The supercell's shape and volume were held, and the strain around this Si reaches its images, so the formation energies may be too high or too low.", "Only the nearest neighbours are listed, so longer bonds may be left out. HSE06 often makes so wide a gap too narrow, by a few tenths of an eV or, in the widest, by over 2 eV, so levels may lie further from one edge or both than is given, and one just inside the true gap may be missed. The edges' error also passes into the formation energies of charged states, and of those with a shallow or localised carrier.", "The remaining notes are on the crystal's structure and ground state.", "In our tests on crystals of molecules, so narrow a gap in r²SCAN+rVV10 was typically 25 to 40% narrower than HSE06's, which may itself be too narrow."]}, "run_times": {"this_property": ["Our DFT code, r²SCAN single point, 2 runs (70 atoms): 8 s (12 k-points) and 15 s (40 k-points) on 16 vCPUs (AMD EPYC).", "Our DFT code, r²SCAN single point with band energies, 3 runs (70 atoms): from 13 s (12 k-points, bands at 17 k-points) to 38 s (12 k-points, bands at 52 k-points) on 16 vCPUs (AMD EPYC), summing to 68 s.", "Our DFT code, HSE06 single point with band energies (70 atoms, 8 k-points, bands at 1 k-point): 3.1 min on 32 vCPUs (Intel Xeon).", "Our DFT code, r²SCAN DFPT Γ-point phonons, permittivity and Born charges with their ground state (70 atoms, 24 k-points, further k-points of its own for the field's response): 5.0 min on 16 vCPUs (AMD EPYC).", "pydefect, finite-size charge corrections, 17 runs: 2 to 6 s each on 4 vCPUs (AMD EPYC), summing to 51 s.", "Our DFT code, r²SCAN+rVV10 single point, 4 runs (140 atoms, 1 k-point): from 88 s (charged cell) to 2.6 min (spin-polarised) on 4 vCPUs (Intel Xeon), summing to 7.6 min.", "Our DFT code, r²SCAN+rVV10 single point with band energies (70 atoms, 32 k-points, bands at 4 k-points): 63 s on 4 vCPUs (Intel Xeon).", "Its runs, timed or not, include those on the perfect crystal, and any on an element, but not those behind its hull of competing phases."]}}